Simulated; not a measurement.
{"formula": "Li2FeI4", "space_group": "P-42m", "property": "altermagnetism and spin splitting", "method": {"name": "r²SCAN+U+rVV10 (U = 2.5 eV on Fe)", "program": "dft", "known_error": "Its classing of a given order agreed with a second analysis for all 137 antiferromagnets in our tests, so it is as sure as the calculated order and structure."}, "notes": ["The values leave out spin–orbit coupling.", "The remaining notes are on the crystal's structure and ground state.", "In our tests on five chlorides and bromides, the gap in r²SCAN with a U was up to 1.5 eV too narrow.", "With spin–orbit coupling a gap in r²SCAN+U+rVV10 is usually too narrow, so it needn't be nearer the real one than the gap without.", "r²SCAN+U+rVV10 can choose the wrong magnetic order, or give one to a crystal that really has none."], "structure": {"cell": {"a": 6.256, "c": 6.164}, "sites": [["Li", "2e", 0.5, 0, 0], ["Fe", "1b", 0.5, 0.5, 0.5], ["I", "4n", 0.2476, 0.2476, 0.2621]], "relaxed_in": "r²SCAN+U+rVV10 (U = 2.5 eV on Fe)", "starting_structure": "a calculated one, made by putting other elements into a structure from the Materials Project or the Crystallography Open Database and relaxing it with the learned potential PET-OMat"}, "values": {"is_altermagnet": false, "largest_spin_moment_within_a_sphere_μB": 3.61}, "ground_state": {"method": "r²SCAN+U+rVV10", "program": "dft", "energy_above_hull_meV_per_atom": 30, "magnetic_order": "antiferromagnetic"}, "notes_on_the_results": {"notes": ["In the calculated order, spins are parallel out to 6.16 Å, and opposed in half of the Fe–Fe pairs at 6.26 Å and in half at 8.78 Å. The real crystal's pattern can be another.", "It isn't an altermagnet, since a translation takes one spin's atoms to the other's, which makes the two spins' bands the same at every k-point. None of the orders that were searched is one."]}}